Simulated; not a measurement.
{"material": "amorphous Ge₃₉Se₆₁", "nominal_atomic_percent": {"Ge": 39.0, "Se": 61.0}, "how_its_cells_were_made": "A learned potential (a NEP) cooled 6 melts of about 100 atoms (starting temperature 1200 K) at 0.7 K/ps, under 0.3 GPa, and another, PET-MAD, annealed them. VASP, in r²SCAN+rVV10 without spin, then relaxed each glass's atoms and volume at 0 K. The melts were cooled under a load, which was chosen to bring six trial glasses near their measured densities. So fast a quench leaves more disorder than a real glass has, and the composition may really crystallise or unmix.", "cell": "Number 2 of 6. One cell's values scatter about the glass's.", "atoms_in_the_cell": {"Ge": 39, "Se": 61}, "structure": {"method": "A learned potential's quench, last relaxed in r²SCAN+rVV10 by our DFT code.", "cubic_cell_side_angstrom": 14.138, "positions_angstrom": {"Ge": [[8.96, 0.14, 6.5], [0.94, 4.06, 6.36], [4.2, 3.6, 0.02], [13.86, 12.04, 4.68], [5.2, 5.58, 7.95], [5.86, 11.35, 11.76], [12.06, 2.7, 0.17], [5.25, 0.51, 6.19], [5.92, 8.39, 6.27], [9.34, 8.85, 3.0], [12.47, 9.72, 7.23], [6.05, 8.32, 10.09], [5.96, 9.42, 3.01], [0.81, 3.46, 12.86], [6.29, 0.8, 13.36], [4.94, 14.14, 10.11], [10.4, 5.48, 10.01], [1.77, 10.81, 7.29], [13.4, 13.18, 10.02], [4.08, 3.43, 7.32], [10.72, 5.53, 2.2], [7.68, 3.84, 0.84], [14.07, 5.93, 1.19], [13.38, 3.49, 9.5], [3.47, 12.02, 4.31], [9.74, 9.17, 9.38], [3.42, 11.46, 11.7], [1.46, 8.67, 13.09], [12.02, 3.36, 5.68], [12.64, 10.94, 13.16], [0.41, 3.92, 2.75], [11.46, 12.81, 2.07], [3.6, 8.35, 9.88], [7.78, 0.02, 3.34], [3.96, 7.02, 1.21], [9.87, 2.73, 8.94], [9.98, 12.23, 9.3], [6.94, 6.07, 3.58], [9.91, 13.41, 12.74]], "Se": [[3.58, 0.25, 4.51], [12.74, 5.73, 9.71], [10.68, 12.83, 6.98], [11.8, 0.08, 0.16], [13.72, 5.46, 13.0], [8.25, 1.06, 8.59], [4.17, 7.96, 3.58], [11.17, 14.08, 10.67], [0.55, 12.79, 6.81], [3.78, 0.24, 8.08], [9.5, 6.36, 4.05], [0.04, 12.47, 12.23], [7.26, 9.25, 8.3], [2.16, 10.35, 9.86], [6.94, 6.16, 6.24], [8.34, 1.61, 0.16], [9.88, 3.46, 11.19], [13.36, 8.79, 12.39], [9.37, 1.49, 4.66], [7.42, 8.58, 1.36], [2.66, 7.11, 11.72], [10.37, 10.95, 12.6], [6.97, 12.99, 5.86], [5.15, 11.64, 2.66], [13.3, 5.51, 5.92], [6.06, 2.68, 6.05], [11.86, 3.46, 2.66], [10.79, 8.1, 7.36], [9.67, 7.38, 11.11], [3.02, 3.54, 12.08], [3.06, 13.77, 11.54], [12.23, 10.86, 9.36], [3.91, 10.77, 6.32], [0.44, 2.26, 0.77], [9.21, 12.27, 2.48], [3.01, 4.68, 5.45], [9.47, 4.82, 7.9], [6.12, 4.79, 13.46], [3.35, 7.22, 7.81], [6.17, 1.76, 11.18], [12.18, 7.3, 1.72], [6.23, 5.97, 10.09], [13.65, 2.09, 11.43], [12.68, 10.84, 1.43], [0.58, 8.78, 7.22], [12.05, 2.05, 8.11], [6.85, 9.24, 12.13], [1.43, 3.52, 8.67], [1.48, 11.36, 3.21], [6.61, 12.58, 13.66], [9.48, 5.26, 0.2], [7.62, 9.63, 4.76], [0.06, 2.09, 5.38], [7.01, 3.62, 3.04], [4.55, 1.36, 0.74], [1.48, 7.86, 1.24], [2.67, 10.58, 13.78], [12.66, 13.91, 3.82], [12.25, 10.31, 4.93], [6.37, 12.29, 9.67], [3.25, 4.66, 1.89]]}}, "density": {"method": "The volume that VASP's r²SCAN+rVV10 gave after the learned potential's quench.", "known_error": "It was about 4% under the measured density in 32 chalcogenide glasses and films.", "g_per_cm3": 4.5}, "thermal_conductivity": {"method": "Calculated by the harmonic theory of Allen and Feldman, in r²SCAN+rVV10 without spin, by our plane-wave PAW DFT code. That relaxed the cell's atoms again at its volume, to 0.003 eV/Å, and found its force constants by perturbation theory, at 300 eV and Γ. They were interpolated to 4×4×4 wavevectors, with the long-ranged forces of the Born charges. A mode's diffusivity sums its couplings to the others by the heat flux, and we gave that sum's delta function a Gaussian's standard deviation of 0.41 meV, which is four spacings of the lower half of the modes. The modes have Bose–Einstein statistics, and the structure is frozen at every temperature. Anharmonicity, the long free paths of sound waves, any electrons' heat and a film's interfaces are left out.", "known_error": "It usually reads low, and it failed its check on changes. For about 35 chalcogenide glasses and films at room temperature, it gave a median of about 0.75 of the measured value, and 0.6 to 1.15 for eight in ten. Most bulk selenides read about 0.7, as did Ge₂Sb₂Te₅, the best-measured film, while one laboratory's films and two Te-rich glasses mostly read high. It followed the changes among bulk Ge–Ga–Se glasses, but among like tellurides it did worse than assuming none. Other temperatures are unchecked, and many such glasses soften or crystallise below 600 K.", "at_300_k_w_per_m_k": 0.181, "along_x_y_and_z_at_300_k_w_per_m_k": [0.199, 0.166, 0.177], "by_temperature_w_per_m_k": {"100 K": 0.159, "150 K": 0.171, "200 K": 0.176, "250 K": 0.179, "300 K": 0.181, "400 K": 0.182, "500 K": 0.183, "600 K": 0.184}}, "dielectric_response": {"method": "Perturbation theory in r²SCAN+rVV10 by our DFT code, on one shifted k-point, with the ions' part from the harmonic modes at Γ. One soft mode can dominate that part in a cell.", "known_error": "These weren't checked against measurements, and defect levels in a quenched cell's gap can inflate them. In 99 chalcogenide cells the electronic constant was a median 6% above that of a method in VASP, and the static one 9%. In this cell, the program warned that the k-points may be too few for this response.", "electronic_dielectric_constant": 8.03, "static_dielectric_constant": 12.6, "mean_born_charges_e": {"Ge": 2.35, "Se": -1.5}}, "run_times": ["r²SCAN+rVV10 relaxation, perturbation theory with a field and Allen–Feldman sums in our DFT code (100 atoms): 999 s on 16 vCPUs (AMD EPYC)."]}